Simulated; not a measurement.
{"formula": "Fe2V3Sb(PO4)6", "space_group": "P1", "property": "band gap and magnetic moments under pressure", "method": {"name": "r²SCAN+U (U = 2.5 eV on Fe and 1 eV on V), from cells of slightly less and more volume with the shape and atoms relaxed, at 0 K", "program": "dft", "known_error": "In our tests of r²SCAN on nine mostly stiff crystals without moments, the gap's dE/d ln V was on average 1.0 eV from the measured one and its dE/dP 7 meV per GPa, though a soft crystal's error per GPa can be many times that, and those tests say nothing of a magnet's slopes."}, "notes": ["The slopes leave out spin–orbit coupling, which can change them.", "The remaining notes are on the crystal's structure and ground state.", "In our tests on oxides, the gap in r²SCAN with a U missed measured ones by 0.5 eV on average, and was about as often too wide as too narrow.", "r²SCAN+U can choose the wrong magnetic order, or give one to a crystal that really has none.", "With a U, an order of the d orbitals can distort a crystal far more than it really does."], "caution": "Some of these results are doubtful; see the notes after them.", "values": {"gap_slope_with_pressure_meV_per_GPa": 0.7, "gap_slope_with_log_volume_eV": -0.1, "least_direct_gap_slope_with_log_volume_eV": -0.1, "log_moment_slope_with_log_volume": 0.07, "hydrostatic_bulk_modulus_GPa": 140}, "structure": {"cell": {"a": 8.454, "b": 8.574, "c": 8.583, "alpha": 119.86, "beta": 119.5, "gamma": 90.09}, "sites": [["Fe", "1a", 0, 0, 0], ["Fe", "1a", 0.4958, 0.5071, 0.0103], ["V", "1a", 0.1444, 0.8586, 0.7174], ["V", "1a", 0.3573, 0.6413, 0.2842], ["V", "1a", 0.8583, 0.1419, 0.281], ["Sb", "1a", 0.6437, 0.3573, 0.7144], ["P", "1a", 0.047, 0.5431, 0.7881], ["P", "1a", 0.2481, 0.0388, 0.4968], ["P", "1a", 0.4549, 0.2468, 0.2043], ["P", "1a", 0.5461, 0.7521, 0.7893], ["P", "1a", 0.7555, 0.9563, 0.5003], ["P", "1a", 0.9592, 0.4594, 0.2095], ["O", "1a", 0.0599, 0.739, 0.8265], ["O", "1a", 0.0922, 0.0639, 0.3249], ["O", "1a", 0.1094, 0.4955, 0.1735], ["O", "1a", 0.1942, 0.0109, 0.6267], ["O", "1a", 0.2405, 0.555, 0.9643], ["O", "1a", 0.2568, 0.0919, 0.0368], ["O", "1a", 0.317, 0.8878, 0.3842], ["O", "1a", 0.3896, 0.811, 0.8192], ["O", "1a", 0.4153, 0.2413, 0.6797], ["O", "1a", 0.4469, 0.4138, 0.1811], ["O", "1a", 0.4944, 0.3113, 0.4289], ["O", "1a", 0.5051, 0.6824, 0.5707], ["O", "1a", 0.5609, 0.5842, 0.8242], ["O", "1a", 0.5895, 0.7656, 0.3239], ["O", "1a", 0.6103, 0.1782, 0.1812], ["O", "1a", 0.6906, 0.1168, 0.6251], ["O", "1a", 0.7457, 0.9066, 0.9669], ["O", "1a", 0.7544, 0.4394, 0.0223], ["O", "1a", 0.8175, 0.0027, 0.3881], ["O", "1a", 0.8876, 0.5099, 0.8225], ["O", "1a", 0.913, 0.9421, 0.6812], ["O", "1a", 0.9376, 0.2627, 0.1703], ["O", "1a", 0.9885, 0.617, 0.4178], ["O", "1a", 0.9965, 0.3867, 0.5687]], "relaxed_in": "r²SCAN+U (U = 2.5 eV on Fe and 1 eV on V)", "starting_structure": "a calculated one from the Materials Project"}, "ground_state": {"method": "r²SCAN+U", "program": "dft", "energy_above_hull_meV_per_atom": 31, "band_gap_eV": 1.59, "band_gap_with_spin_orbit_eV": 1.59, "magnetic_order": "ferrimagnetic", "kind_of_order_is_decided_in_this_method": false}, "notes_on_the_results": {"notes": ["With 2% less and more volume (steps of 0.02 in ln V), and the shape and atoms relaxed, in the same magnetic order, the pressure changes by +2.94 and −2.68 GPa, which is a bulk modulus of 140 GPa. Each 1% of volume changes a by 0.33%, b by 0.29% and c by 0.41%, and the angles too.", "The r²SCAN+U gap changes by +1 meV when squeezed and by −3 meV when stretched, so dE/d ln V is −0.10 eV and dE/dP is 0.7 meV per GPa. The two sides differ, so that slope is rough.", "The gap stays direct, so the least direct gap has nearly the same slope.", "The integral of the spin density's size, which is 0.39 μB per atom, changes by −0.14% when squeezed and by +0.16% when stretched, so d ln m/d ln V is 0.07. The net moment doesn't change.", "A slope of under 1 eV in the volume is within the method's error, so even its sign is unsure.", "The remaining notes are on the crystal's structure and ground state.", "The crystal's relaxation began in space group R3 with 36 atoms in the primitive cell, and didn't keep that symmetry.", "The magnetic order is undecided, since the lowest states are too close to rank with confidence."]}, "run_times": {"this_property": ["r²SCAN+U relaxation in a fixed cell, 9 runs (36 atoms, 108 k-points, spin-polarised): from 3.7 min (1 step) to 28 min (6 steps) on 16 vCPUs (Intel Xeon), summing to 2.4 h.", "r²SCAN+U single point with band energies, 3 runs (36 atoms, 108 k-points, spin-polarised): from 2.9 min to 4.4 min (both of those: bands at 49 k-points) on 16 vCPUs (Intel Xeon), summing to 11 min.", "Together these used 41 vCPU-hours."]}}